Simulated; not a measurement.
{"formula": "Ba3Hf2Se7", "space_group": "I4/mmm", "property": "band gap", "method": {"name": "HSE06, without phonons or spin–orbit coupling, but for the values that name the coupling", "program": "dft"}, "notes": ["The change that spin–orbit coupling makes to the gap is from HSE06 made self-consistent with it.", "Coordinates of k are in the reciprocal axes of the conventional cell."], "structure": {"cell": {"a": 5.172, "c": 26.568}, "sites": [["Ba", "2a", 0, 0, 0], ["Ba", "4e", 0, 0, 0.1804], ["Hf", "4e", 0, 0, 0.3991], ["Se", "2b", 0, 0, 0.5], ["Se", "4e", 0, 0, 0.3008], ["Se", "8g", 0, 0.5, 0.0958]], "relaxed_in": "r²SCAN+rVV10", "starting_structure": "a calculated one from the Alexandria database"}, "values": {"band_gap_eV": 0.98, "gap_type": "indirect", "valence_top_at": "zone-boundary point k = (0.5, 0.5, 0)", "conduction_bottom_at": "Γ", "least_direct_gap_eV": 1.34, "least_direct_gap_at": "Γ", "band_gap_with_spin_orbit_eV": 0.95, "least_direct_gap_with_spin_orbit_eV": 1.14}, "ground_state": {"method": "r²SCAN+rVV10", "program": "dft", "energy_above_hull_meV_per_atom": 50, "band_gap_eV": 0.63, "band_gap_with_spin_orbit_eV": 0.6, "magnetic_order": "none"}, "notes_on_the_results": {"on_the_method": {"known_error": "In our tests on 27 semiconductors to which it gave under 1 eV, HSE06 missed the measured gap by 0.2 eV on average."}}, "run_times": {"this_property": ["HSE06 single point with band energies, 2 runs (12 atoms): 28 s (25 k-points, bands at 1 k-point) and 37 s (49 k-points, bands at 4 k-points) on 16 vCPUs (AMD EPYC).", "HSE06+SOC single point with band energies (12 atoms, 25 k-points, bands at 1 k-point): 6.2 min on 16 vCPUs (Intel Xeon).", "Together these used 1.9 vCPU-hours."]}}